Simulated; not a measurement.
{"material": "P-6m2 WC(10-10) on Fd-3m LaMg₂(100)", "family": "joints between two conductors", "design": {"substrate": "LaMg2", "film": "WC", "fit": 1}, "method": "One abrupt interface between two stoichiometric slabs in vacuum, at 0 K, with the film strained to the substrate. Indices are on the axes of each space group's standard setting. Each crystal was relaxed beforehand in r²SCAN+rVV10 in VASP. The learned potential PET-MAD ranked its faces and endings, and with D3 chose the arrangement, and but for magnetic metals and some other magnets set the film's thinning and inner displacements and each slab's far face, which DFT holds as they are. r²SCAN+rVV10 in our DFT code (PAW, 480 eV, dipole correction) relaxed up to 6 Å on each side of the interface, and the same atoms of each slab alone, for up to three pairs of endings. The values are those of the pair with the highest work of separation less the cost of its two cuts, which is the potential's less what the bare slabs gain in DFT.", "check_against_measurements": {"summary": "The works were compared with published values for 30 pairs. The 6 pairs of solid elements, whose values rest on estimated surface energies, were 0.27 J/m² off (root mean square), but the 24 of a metal on a carbide, nitride or boride, mostly measured as liquid drops and then raised by 28% (the median by which the solid metals' calculated surface energies exceed their liquids' measured surface tensions), were 1.3 J/m² too high on average, and their differences hardly beat predicting none (1.15 against 1.26 J/m²). The work functions of 41 faces, nearly all of elements, were 0.31 eV off, and 0.11 eV too low on average. Works between other compounds, and the distance, are unchecked. About a fifth of the library was added after this comparison: most of its magnets, ordered alloys and semimetals, every crystal of over 24 atoms, and those with Pr, Nd or a noble gas.", "properties": {"work of separation": {"bar": "missed, with an error in a change of 1.18 J/m², against a bar of 0.45 and 1.44 for predicting no change", "least_change_taken_as_resolved": "1.45 J/m²"}, "contact potential": {"bar": "missed, with an error in a change of 0.41 eV, against a bar of 0.30 and 0.82 for predicting no change", "least_change_taken_as_resolved": "0.45 eV"}}}, "warnings": ["Nothing tests how far the two crystals would react in time, or whether this interface could be grown. Other faces, endings or oxygen contents can give very different values."], "caution": "Some of these results are doubtful; see the notes after them.", "substrate": {"formula": "LaMg2", "space_group": "Fd-3m", "lattice_lengths_A": [8.759, 8.759, 8.759], "face": "(100)", "cells_in_the_ending": 1, "outer_planes_before_relaxing": "La, Mg₂ at 1.1 Å, La at 2.2 Å", "on_the_relaxed_bare_face": "each element's outermost atom lies at a depth of 0.0 Å for La and 0.8 Å for Mg", "bare_work_function_eV": 2.94}, "film": {"formula": "WC", "space_group": "P-6m2", "lattice_lengths_A": [2.905, 2.905, 2.833], "face": "(10-10)", "cells_in_the_ending": 1, "outer_planes_before_relaxing": "C, W at 0.8 Å, C at 2.5 Å", "on_the_relaxed_bare_face": "each element's outermost atom lies at a depth of 0.0 Å for C and 0.6 Å for W", "note": "The lattice lengths are the unstrained crystal's, and the bare levels the strained film's.", "bare_work_function_eV": 5.39}, "fit": "9 cells of WC(10-10) on 2 of LaMg₂(100), with [1-210] along [001], in 76.7 Å² and 126 atoms; the film is strained by +3.1% and +0.5% in the plane and −1.1% along its normal", "values": {"work_of_separation_J_per_m2": 3.2, "shortest_distance_across_A": 2.27, "contact_potential_eV": 2.45}, "standard_errors": {}, "definitions": {"work_of_separation_J_per_m2": "The energy to part the interface into two relaxed slabs, with the film still strained.", "shortest_distance_across_A": "The shortest distance between an atom of the substrate and one of the film.", "contact_potential_eV": "The film's work function less the substrate's, on the bare faces that join."}, "search": ["the learned potential PET-MAD, with D3's dispersion, relaxed 30 placings of 3 pairs of endings, and has a work of separation of 3.15 J/m² for this one", "LaMg₂ ends, before relaxing and in one cell of its face, in La, Mg₂ at 1.1 Å, La at 2.2 Å", "WC ends, before relaxing and in one cell of its face, in C, W at 0.8 Å, C at 2.5 Å"], "other_endings": ["in the same DFT with LaMg₂ ending in Mg₂, La at 1.1 Å, Mg₂ at 2.2 Å, which ranks 0.37 J/m² behind: contact potential +1.87 eV and work of separation 2.84 J/m², with a bare work function of 3.53 eV for LaMg₂ and C–Mg nearest across (its joined cell's furthest atom, of La, moved 0.66 Å)", "in the same DFT with LaMg₂ ending in Mg, La at 1.1 Å, Mg₂ at 2.2 Å (the cut goes through a plane of Mg₂, and leaves it partly filled, with Mg), which ranks 0.79 J/m² behind: contact potential +2.16 eV and work of separation 2.49 J/m², with a bare work function of 3.23 eV for LaMg₂ and C–Mg nearest across (its joined cell's furthest atom, of La, moved 0.54 Å)"], "bonding": "shortest distance across 2.27 Å (C–Mg, the film's atom first); contacts within 1.17 times their covalent radii and 0.7 Å of both atoms' shortest: C–Mg 5.2 per nm² at 2.27 Å, C–La 15.6 per nm² at 2.57–3.09 Å, W–La 3.9 per nm² at 2.74–2.94 Å, W–Mg 5.2 per nm² at 2.91–2.92 Å", "structure": {"cell_A": [[6.193, 6.193, 0.0], [-6.193, 6.193, 0.0], [0.0, 0.0, 38.4]], "symbols": "Mg Mg La Mg Mg La Mg Mg La Mg Mg La Mg Mg La Mg Mg La Mg Mg La Mg Mg La Mg Mg La Mg Mg La Mg Mg La Mg Mg La W C W C W C W C W C W C W C W C W C W C W C W C W C W C W C W C W C W C W C W C W C W C W C W C W C W C W C W C W C W C W C W C W C W C W C W C W C W C W C W C W C W C W C W C W C", "substrate_atoms": 36, "positions_from_the_learned_potential_A": [[-1.54, 6.19, 7.39], [-4.66, 6.2, 7.38], [-0.01, 3.09, 8.43], [-3.1, 7.76, 9.44], [3.09, 4.62, 9.43], [6.19, 6.2, 10.4], [1.55, 3.1, 11.61], [-1.55, 9.29, 11.6], [-3.1, 6.19, 12.67], [0.0, 4.65, 13.76], [-0.0, 1.55, 13.76], [-3.07, 9.3, 15.06], [-1.6, 6.14, 15.88], [-4.55, 6.28, 15.85], [0.09, 3.09, 18.23], [-3.05, 7.83, 18.38], [3.14, 4.54, 18.38], [0.11, 11.55, 18.54], [4.66, 6.19, 7.39], [1.53, 6.2, 7.38], [-0.01, 9.29, 8.43], [3.1, 7.76, 9.44], [-3.1, 4.62, 9.43], [-0.01, 6.2, 10.4], [1.55, 9.29, 11.61], [-1.55, 3.1, 11.6], [3.1, 6.19, 12.67], [0.0, 10.84, 13.76], [0.0, 7.74, 13.76], [3.02, 9.29, 15.15], [4.6, 6.25, 15.88], [1.65, 6.11, 15.85], [0.09, 9.28, 16.55], [3.24, 7.83, 18.39], [-2.95, 4.54, 18.4], [0.11, 7.02, 18.55], [-1.97, 9.28, 31.02], [0.09, 9.28, 30.33], [-0.94, 10.31, 28.62], [-0.94, 8.24, 27.78], [-1.97, 9.28, 26.12], [0.09, 9.28, 25.29], [-0.95, 10.31, 23.64], [-0.96, 8.26, 22.83], [-1.95, 9.28, 21.05], [0.09, 9.28, 20.41], [0.09, 11.34, 31.02], [-4.04, 5.15, 30.33], [-5.07, 6.18, 28.62], [1.12, 10.31, 27.78], [0.09, 11.34, 26.12], [-4.04, 5.15, 25.29], [-5.06, 6.19, 23.64], [1.15, 10.29, 22.83], [0.09, 11.34, 21.26], [-4.05, 5.16, 20.36], [-4.04, 7.21, 31.02], [-1.97, 7.21, 30.33], [-3.01, 8.25, 28.62], [-3.01, 6.18, 27.78], [-4.04, 7.21, 26.12], [-1.97, 7.21, 25.29], [-3.01, 8.25, 23.61], [-3.0, 6.18, 22.78], [-4.05, 7.2, 21.08], [-1.95, 7.2, 20.36], [0.09, 7.21, 31.02], [2.15, 7.21, 30.33], [1.12, 8.25, 28.62], [1.12, 6.18, 27.78], [0.09, 7.21, 26.12], [2.16, 7.21, 25.29], [1.13, 8.25, 23.64], [1.14, 6.16, 22.83], [0.09, 7.22, 21.27], [2.14, 7.2, 20.35], [2.16, 9.28, 31.02], [-1.97, 3.08, 30.33], [-3.01, 4.12, 28.62], [3.19, 8.24, 27.78], [2.15, 9.28, 26.12], [-1.97, 3.08, 25.29], [-3.0, 4.11, 23.61], [3.19, 8.25, 22.76], [2.14, 9.28, 21.05], [-1.94, 3.08, 20.24], [-1.97, 5.15, 31.02], [0.09, 5.15, 30.33], [-0.94, 6.18, 28.62], [-0.94, 4.12, 27.78], [-1.97, 5.15, 26.12], [0.09, 5.15, 25.29], [-0.95, 6.18, 23.64], [-0.95, 4.12, 22.8], [-1.96, 5.16, 21.08], [0.1, 5.13, 20.38], [2.16, 5.15, 31.02], [4.22, 5.15, 30.33], [3.19, 6.18, 28.62], [3.19, 4.12, 27.78], [2.15, 5.15, 26.12], [4.22, 5.15, 25.29], [3.19, 6.18, 23.62], [3.19, 4.11, 22.76], [2.15, 5.15, 21.08], [4.24, 5.16, 20.35], [4.22, 7.21, 31.02], [0.09, 1.02, 30.33], [-0.94, 2.05, 28.62], [5.25, 6.18, 27.78], [4.22, 7.21, 26.12], [0.09, 1.02, 25.29], [-0.94, 2.05, 23.62], [5.24, 6.2, 22.83], [4.23, 7.21, 21.08], [0.09, 1.04, 20.38], [0.09, 3.08, 31.02], [2.15, 3.08, 30.33], [1.12, 4.12, 28.62], [1.12, 2.05, 27.78], [0.09, 3.08, 26.12], [2.16, 3.08, 25.29], [1.13, 4.11, 23.62], [1.14, 2.05, 22.8], [0.09, 3.08, 21.17], [2.13, 3.09, 20.24]], "relaxed_positions_A": [[-1.54, 6.19, 7.39], [-4.66, 6.2, 7.38], [-0.01, 3.09, 8.43], [-3.1, 7.76, 9.44], [3.09, 4.62, 9.43], [6.19, 6.2, 10.4], [1.55, 3.1, 11.61], [-1.55, 9.29, 11.6], [-3.1, 6.19, 12.67], [0.0, 4.65, 13.76], [0.0, 1.55, 13.76], [-3.15, 9.28, 15.19], [-1.59, 6.16, 15.92], [-4.57, 6.24, 15.89], [0.07, 3.09, 18.35], [-3.05, 7.82, 18.55], [3.14, 4.57, 18.54], [0.07, 11.69, 18.62], [4.66, 6.19, 7.39], [1.53, 6.2, 7.38], [-0.01, 9.29, 8.43], [3.1, 7.76, 9.44], [-3.1, 4.62, 9.43], [-0.01, 6.2, 10.4], [1.55, 9.29, 11.61], [-1.55, 3.1, 11.6], [3.1, 6.19, 12.67], [0.0, 10.84, 13.76], [0.0, 7.74, 13.76], [3.18, 9.29, 15.19], [4.61, 6.23, 15.92], [1.62, 6.15, 15.88], [0.06, 9.29, 16.72], [3.19, 7.81, 18.54], [-3.0, 4.56, 18.55], [0.08, 6.88, 18.62], [-1.99, 9.28, 31.12], [0.07, 9.28, 30.43], [-0.96, 10.32, 28.73], [-0.96, 8.25, 27.88], [-1.99, 9.28, 26.23], [0.07, 9.28, 25.4], [-0.97, 10.31, 23.74], [-0.98, 8.27, 22.93], [-1.97, 9.28, 21.19], [0.07, 9.28, 20.56], [0.07, 11.35, 31.12], [-4.06, 5.15, 30.43], [-5.09, 6.19, 28.73], [1.1, 10.32, 27.88], [0.07, 11.35, 26.23], [-4.06, 5.16, 25.4], [-5.08, 6.19, 23.74], [1.12, 10.3, 22.93], [0.07, 11.33, 21.34], [-4.09, 5.17, 20.45], [-4.06, 7.22, 31.12], [-1.99, 7.22, 30.43], [-3.03, 8.25, 28.73], [-3.03, 6.19, 27.88], [-4.06, 7.22, 26.23], [-1.99, 7.22, 25.4], [-3.03, 8.25, 23.72], [-3.02, 6.19, 22.88], [-4.09, 7.21, 21.2], [-1.96, 7.21, 20.45], [0.07, 7.22, 31.12], [2.13, 7.22, 30.43], [1.1, 8.25, 28.73], [1.1, 6.19, 27.88], [0.07, 7.22, 26.23], [2.14, 7.22, 25.4], [1.11, 8.26, 23.74], [1.12, 6.18, 22.92], [0.07, 7.24, 21.34], [2.11, 7.2, 20.44], [2.13, 9.28, 31.12], [-1.99, 3.09, 30.43], [-3.03, 4.12, 28.73], [3.17, 8.25, 27.88], [2.13, 9.28, 26.23], [-1.99, 3.09, 25.4], [-3.02, 4.12, 23.72], [3.17, 8.25, 22.87], [2.12, 9.29, 21.18], [-1.98, 3.09, 20.36], [-1.99, 5.15, 31.12], [0.07, 5.15, 30.43], [-0.96, 6.19, 28.73], [-0.96, 4.12, 27.88], [-1.99, 5.16, 26.23], [0.07, 5.16, 25.4], [-0.97, 6.18, 23.74], [-0.97, 4.13, 22.9], [-1.96, 5.17, 21.19], [0.07, 5.13, 20.49], [2.13, 5.15, 31.12], [4.2, 5.15, 30.43], [3.17, 6.19, 28.73], [3.17, 4.12, 27.88], [2.13, 5.16, 26.23], [4.2, 5.16, 25.4], [3.17, 6.19, 23.72], [3.17, 4.12, 22.87], [2.11, 5.16, 21.2], [4.23, 5.17, 20.44], [4.2, 7.22, 31.12], [0.07, 1.03, 30.43], [-0.96, 2.06, 28.73], [5.23, 6.19, 27.88], [4.2, 7.22, 26.23], [0.07, 1.03, 25.4], [-0.97, 2.06, 23.73], [5.22, 6.2, 22.92], [4.23, 7.21, 21.2], [0.07, 1.05, 20.49], [0.07, 3.09, 31.12], [2.13, 3.09, 30.43], [1.1, 4.12, 28.73], [1.1, 2.06, 27.88], [0.07, 3.09, 26.23], [2.14, 3.09, 25.4], [1.11, 4.12, 23.73], [1.12, 2.05, 22.9], [0.07, 3.09, 21.28], [2.12, 3.09, 20.37]], "largest_force_eV_per_A": 0.078}, "notes_on_the_results": {"warnings": ["The joined cell has rearranged, moving an atom of La in LaMg₂ by 1.3 Å, and another search could end elsewhere."]}, "run_times": ["structure search with the learned potential PET-MAD and D3 (126 atoms): 152 s on 16 vCPUs (AMD EPYC).", "r²SCAN+rVV10 relaxation of a slab in our DFT code, 7 runs (36 to 126 atoms): 25 to 771 s each on 16 vCPUs (AMD EPYC, Intel Xeon).", "r²SCAN+rVV10 single point of a slab in our DFT code, 7 runs (36 to 126 atoms): 25 to 520 s each on 16 vCPUs (AMD EPYC, Intel Xeon)."]}